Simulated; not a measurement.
{"subject": "A step of wet etching: the Ga–Sb bond of Ga(OH)₂(H₂O)–SbH₂, attacked in water by H₃O⁺ (hydrolysis), with 3 further water molecules", "context": "The cluster is a free molecule that stands for one site of GaSb, with no lattice to hold it. A metal starts with at most four neighbours here, fewer than it has in many solids, and so may react far more easily than its film. Its levels include its uptake of water, which is taken to be fast, so they aren't like for like with a nonmetal's. It can take up only the case's own few waters, which it shares with any second metal, so it may still have too few. The etchant is met in acid baths. Clusters and etchants are crossed systematically, so this needn't be a workable etch, and one step's rate isn't a film's etch rate.", "cluster_smiles": "[OH][Ga:1]([OH])(<-[OH2])[SbH2:2]", "etchant_smiles": "[OH3+:3]", "numbered_atoms": "1 is the centre, 2 leaves it, and 3 or an atom like it attacks. Protons on N, O, S and halogens are free to move, so the names are of the starting forms.", "total_charge": 1, "method": {"search": "A learned potential (OrbMol-v2), with a correction for the solvent that we fitted to DFT, searched at random for the complexes, intermediates and saddles, with protons passing directly or by way of the other molecules. It kept only paths on which the named etchant breaks the named bond, though a water may bind the centre too, and which leave the cluster's other bonds whole. So an attack by another of the molecules, on another bond or on a capping group may be faster. Most of that search ran on a quicker network that we taught to copy the potential, which then refined the lowest. A second search tried more of the waters on each metal, and other ways of sharing them and their protons, at the minima and saddles of the likelier paths, and a third did so again at those that then seemed to decide the barrier. DFT converged those that seemed clearly lower, and ωB97M-V chose among them. B3LYP-D4 binds each of a metal's ligands about 10 kJ/mol more weakly than ωB97M-V. That, and its liking for H₃O⁺, were then allowed for in choosing those forms, the paths and the side wells. All structures are closed shells, so no path by way of radicals, or of the solid's own electrons and holes, was searched.", "structures_and_vibrations": "B3LYP-D4 in PySCF, in a C-PCM continuum of water with SMD's radii (but at least 2 Å for metals), then converged the lowest candidates, followed each saddle downhill to both its ends by relaxations in short steps, and gave the vibrations, by differences of its forces. Its basis is def2-SVP on H to F, and def2-TZVP on heavier atoms without the main groups' f functions, with diffuse functions on N, chalcogens and halogens. Every structure, vibration and energy here is from DFT or beyond. ", "energies": "Final energies are single points by PySCF, in the def2-TZVPD basis with density fitting, in SMD's continuum of water at 25 °C, with SMD18's radii for Br and I and at least 2 Å for each metal. Elements past Kr have def2's scalar-relativistic core potentials, and there is no other relativity, no spin–orbit coupling and no counterpoise correction. The second continuum is C-PCM, with 1.2 times the van der Waals radii (1.32 Å for H, and at least 2.4 Å for metals) and no surface tensions. The values in a vacuum are on the same structures. There most ions with two or more negative charges don't bind their last electrons, which only the basis holds in. CCSD(T) is a composite estimate of its basis limit in a vacuum, with ωB97M-V's solvation energy added: Hartree–Fock in quadruple zeta, MP2's correlation extrapolated from triple and quadruple zeta (both by PySCF), and Psi4's DLPNO-CCSD(T) less its local MP2 in triple zeta, with its normal cut-offs, but for a tight one on pairs and looser ones on triples. The bases are jun-cc-pV(n+d)Z for H, B to F and Al to Cl, cc-pwCVnZ for the d block, and aug-cc-pwCVnZ less its highest diffuse shell for the heavier p block, with core potentials from Cu on. The d block's outer cores and the heavier p block's d shells are correlated, and other cores are frozen. On 14 small reactions of ours, the local approximation was 0.014 eV (0.6% of their mean size) from canonical CCSD(T) on average, and at most 0.04 eV (3%), and bound every complex a little too weakly.", "charges_and_bond_orders": "Charges, Wiberg's bond orders (both in intrinsic atomic orbitals) and frontier levels are ωB97M-V's in SMD. Atoms are numbered by their lines in that point's own structure, and angles are in degrees.", "free_energies": "A free energy adds to each method's energy the zero-point and thermal terms of a rigid rotor and harmonic oscillator, with Grimme's free-rotor entropy for soft modes, at 1 mol/L. Each state is the lowest arrangement that was found for it, with no symmetry number or entropy of conformers, so values are for one bond. Changes of conformer and of hydrogen bonds, the moves of protons away from an intermediate's centre or within the reactants' and products' complexes, and a metal's uptake of water are all taken to be fast.", "barriers_and_rates": "The barrier is the largest rise in free energy along the path, from the separate reactants, their complex, or any intermediate that is reached before that rise's top. B3LYP-D4, with estimated thermal terms, judges which minima off the path are so reached. But where such a minimum seemed deep enough to raise the barrier, and its way in lay within about 30 kJ/mol of that top, ωB97M-V at 25 °C settles it for all methods. Every method's barrier is along the path that is lowest by ωB97M-V, which needn't be its own lowest. Rates are Eyring's, with no tunnelling or recrossing. The continuum is that of pure water at 25 °C at every temperature, which is a rough stand-in for a hot or concentrated bath, and its own entropy is counted in the energy. Bringing molecules together costs a gas's entropy here, so a barrier from the separate reactants probably grows too fast with temperature, by roughly 15 kJ/mol in 100 K, and these rates give no reliable activation energy."}, "known_errors": "These calculations missed their check against measurements, in every method. On 31 measured rates of molecules in water, ωB97M-V's barriers are 13 kJ/mol (17%) off on average, which is over a hundredfold in rate. It orders 49 of 53 clearly different pairs of molecules' rates rightly, but its differences are about as far off as the measured ones are large. Against 19 etch rates of Si, Ge and their compounds, each taken as one site's barrier, it's 27 kJ/mol (30%) off, and orders only 16 of 21 clear pairs rightly, so it doesn't predict selectivities. Its 22 activation energies are 30 kJ/mol (51%) too low on average. No molecule tested an oxidation, fluoride's attack on Si, or any bond of Si or Ge but Si–O, and nothing tested HfO₂, ZrO₂, a low-k film or any III–V compound but AlN. For metals, ωB97M-V's barriers are 15 kJ/mol (29%) too low on average for eight exchanges on dissolved Al and Ga. Against nine etch rates of metals' oxides they are 44 (54%) too low, and order only 8 of 14 clear pairs rightly. Water's own path also runs in such a bath, so a barrier above water's doesn't mean that this etchant slows the step. In our own tests, three new searches in place of the one, with an earlier and less thorough way of following them up, moved 102 barriers by 4 kJ/mol (6%) on average, 13 of them by over 10, and by at most 26. Converging and vibrating the structures again in a triple-zeta basis on every atom moved 21 smaller cases' barriers by 1.2 kJ/mol (1.4%) on average, and by at most 4. The forces leave out the grid's response. Adding it, on a finer grid, moved 34 structures' free energies by 0.3 kJ/mol on average (0.4% of a typical barrier), and by at most 3.", "separate_reactants": {"about": "The zero of every level is the cluster alone at 1 mol/L, and the etchant together with its waters at 1 mol/L, each in the continuum. Its metal has taken up no more water there, so the other levels include any that it then binds.", "cluster": {"centre": "Ga2", "centre's_charge": 1.0, "centre's_neighbours": [{"atoms": "Ga2–Sb5", "group": "SbH₂, which leaves", "length_ang": 2.626, "bond_order": 0.97, "charge": 0.12}, {"atoms": "Ga2–O1", "group": "OH", "length_ang": 1.858, "bond_order": 0.68, "charge": -0.94, "hydrogen_bonds_accepted": 0, "angle_from_the_leaving_atom": 124}, {"atoms": "Ga2–O3", "group": "OH₂", "length_ang": 2.106, "bond_order": 0.33, "charge": -0.68, "hydrogen_bonds_accepted": 0, "angle_from_the_leaving_atom": 106}, {"atoms": "Ga2–O4", "group": "OH", "length_ang": 1.86, "bond_order": 0.68, "charge": -0.95, "hydrogen_bonds_accepted": 0, "angle_from_the_leaving_atom": 123}], "highest_filled_eV": -8.536, "lowest_empty_eV": 0.557}, "etchant_with_its_waters": {"molecules": "H₃O⁺ + 3 H₂O", "highest_filled_eV": -12.24, "imaginary_modes_counted_as_real_per_cm": ["30i"]}}, "mechanism": "hydrolysis, in which the metal's uptake of water isn't counted as a step of its own", "lowest_path_found": [{"point": "the reactants' complex", "molecules": "GaSbH₇O₃⁺ + 4 H₂O", "free_energy_at_25_C_kJ_per_mol": {"ωB97M-V": -13.9, "PBE0-D3(BJ)": -19.6, "r²SCAN-D4": -19.5, "LC-ωPBE-D3(BJ)": -9.4, "ωB97M-V in C-PCM": -21.4}, "energy_without_thermal_terms_by_ωB97M-V_kJ_per_mol": -92.4, "centre": "Ga2", "centre's_charge": 0.99, "centre's_neighbours": [{"atoms": "Ga2–Sb5", "group": "SbH₂, which leaves", "length_ang": 2.612, "bond_order": 1.03, "charge": 0.21}, {"atoms": "Ga2–O1", "group": "OH₂", "length_ang": 2.008, "bond_order": 0.41, "charge": -0.7, "hydrogen_bonds_accepted": 0, "angle_from_the_leaving_atom": 113}, {"atoms": "Ga2–O3", "group": "OH₂", "length_ang": 1.967, "bond_order": 0.46, "charge": -0.72, "hydrogen_bonds_accepted": 0, "angle_from_the_leaving_atom": 115}, {"atoms": "Ga2–O4", "group": "OH", "length_ang": 1.859, "bond_order": 0.67, "charge": -0.88, "hydrogen_bonds_accepted": 1, "angle_from_the_leaving_atom": 128}], "imaginary_modes_counted_as_real_per_cm": ["20i"]}, {"point": "saddle 1", "what": "Between the two ends of its descents, H12 moves from O1 to O4, H13 moves from O4 to O6 and H18 moves from O6 to Sb5.", "unstable_mode_per_cm": "910i", "that_mode_mostly_changes": ["O6–H18", "Sb5–H18"], "free_energy_at_25_C_kJ_per_mol": {"ωB97M-V": 83.5, "PBE0-D3(BJ)": 68.4, "r²SCAN-D4": 68.6, "LC-ωPBE-D3(BJ)": 68.1, "ωB97M-V in C-PCM": 94.3}, "energy_without_thermal_terms_by_ωB97M-V_kJ_per_mol": 24.8, "centre": "Ga2", "centre's_charge": 1.1, "centre's_neighbours": [{"atoms": "Ga2–Sb5", "group": "SbH₃, which leaves", "length_ang": 2.621, "bond_order": 0.84, "charge": 0.43}, {"atoms": "Ga2–O1", "group": "OH", "length_ang": 1.864, "bond_order": 0.64, "charge": -0.88, "hydrogen_bonds_accepted": 1, "angle_from_the_leaving_atom": 112}, {"atoms": "Ga2–O3", "group": "OH₂", "length_ang": 1.968, "bond_order": 0.43, "charge": -0.72, "hydrogen_bonds_accepted": 0, "angle_from_the_leaving_atom": 105}, {"atoms": "Ga2–O9", "group": "OH", "length_ang": 1.841, "bond_order": 0.72, "charge": -0.92, "hydrogen_bonds_accepted": 0, "angle_from_the_leaving_atom": 122}], "other_changing_bonds": [{"atoms": "Sb5–H18", "length_ang": 1.842, "bond_order": 0.69}, {"atoms": "O6–H18", "length_ang": 1.409, "bond_order": 0.26}]}, {"point": "intermediate 1", "what": "an intermediate with the bond whole, and no new group other than water on the metal", "molecules": "GaSbH₉O₄⁺ + 3 H₂O", "free_energy_at_25_C_kJ_per_mol": {"ωB97M-V": 25.7, "PBE0-D3(BJ)": 32.6, "r²SCAN-D4": 24.8, "LC-ωPBE-D3(BJ)": 22.3, "ωB97M-V in C-PCM": 44.4}, "energy_without_thermal_terms_by_ωB97M-V_kJ_per_mol": -34.8, "centre": "Ga2", "centre's_charge": 1.29, "centre's_neighbours": [{"atoms": "Ga2–Sb5", "group": "SbH₃, which leaves", "length_ang": 3.196, "bond_order": 0.33, "charge": 0.48}, {"atoms": "Ga2–O1", "group": "OH", "length_ang": 1.837, "bond_order": 0.68, "charge": -0.88, "hydrogen_bonds_accepted": 1, "angle_from_the_leaving_atom": 89}, {"atoms": "Ga2–O3", "group": "OH₂", "length_ang": 2.037, "bond_order": 0.36, "charge": -0.67, "hydrogen_bonds_accepted": 0, "angle_from_the_leaving_atom": 178}, {"atoms": "Ga2–O4", "group": "OH₂", "length_ang": 1.925, "bond_order": 0.48, "charge": -0.72, "hydrogen_bonds_accepted": 0, "angle_from_the_leaving_atom": 88}, {"atoms": "Ga2–O6", "group": "OH", "length_ang": 1.822, "bond_order": 0.74, "charge": -0.91, "hydrogen_bonds_accepted": 0, "angle_from_the_leaving_atom": 89}]}, {"point": "saddle 2", "what": "Between the two ends of its descents, Ga2–O6 forms and Ga2–Sb5 breaks.", "unstable_mode_per_cm": "72i", "that_mode_mostly_changes": ["Ga2–O6"], "free_energy_at_25_C_kJ_per_mol": {"ωB97M-V": 45.3, "PBE0-D3(BJ)": 49.3, "r²SCAN-D4": 48.1, "LC-ωPBE-D3(BJ)": 34.3, "ωB97M-V in C-PCM": 59.0}, "energy_without_thermal_terms_by_ωB97M-V_kJ_per_mol": -14.4, "centre": "Ga2", "centre's_charge": 1.12, "centre's_neighbours": [{"atoms": "Ga2–Sb5", "group": "SbH₃, which leaves", "length_ang": 2.682, "bond_order": 0.75, "charge": 0.71}, {"atoms": "Ga2–O1", "group": "OH", "length_ang": 1.845, "bond_order": 0.66, "charge": -0.89, "hydrogen_bonds_accepted": 1, "angle_from_the_leaving_atom": 102}, {"atoms": "Ga2–O3", "group": "OH", "length_ang": 1.829, "bond_order": 0.74, "charge": -0.92, "hydrogen_bonds_accepted": 0, "angle_from_the_leaving_atom": 106}, {"atoms": "Ga2–O4", "group": "OH₂", "length_ang": 1.947, "bond_order": 0.46, "charge": -0.72, "hydrogen_bonds_accepted": 0, "angle_from_the_leaving_atom": 98}, {"atoms": "Ga2–O6", "group": "OH₂", "length_ang": 2.814, "bond_order": 0.11, "charge": -0.76, "hydrogen_bonds_accepted": 0, "angle_from_the_leaving_atom": 173}], "other_imaginary_modes_counted_as_real_per_cm": ["8i"]}, {"point": "the products' complex", "molecules": "GaH₈O₅⁺ + SbH₃ + 2 H₂O", "free_energy_at_25_C_kJ_per_mol": {"ωB97M-V": 6.9, "PBE0-D3(BJ)": 20.8, "r²SCAN-D4": 6.7, "LC-ωPBE-D3(BJ)": 9.6, "ωB97M-V in C-PCM": 20.7}, "energy_without_thermal_terms_by_ωB97M-V_kJ_per_mol": -62.8, "centre": "Ga2", "centre's_charge": 1.37, "centre's_neighbours": [{"atoms": "Ga2–Sb5", "group": "SbH₃, which leaves", "length_ang": 4.276, "bond_order": 0, "charge": 0.35}, {"atoms": "Ga2–O1", "group": "OH", "length_ang": 1.85, "bond_order": 0.66, "charge": -0.89, "hydrogen_bonds_accepted": 1}, {"atoms": "Ga2–O3", "group": "OH", "length_ang": 1.83, "bond_order": 0.72, "charge": -0.93, "hydrogen_bonds_accepted": 0}, {"atoms": "Ga2–O4", "group": "OH₂", "length_ang": 2.102, "bond_order": 0.33, "charge": -0.67, "hydrogen_bonds_accepted": 0}, {"atoms": "Ga2–O7", "group": "OH₂", "length_ang": 1.962, "bond_order": 0.43, "charge": -0.7, "hydrogen_bonds_accepted": 0}, {"atoms": "Ga2–O9", "group": "OH₂", "length_ang": 2.085, "bond_order": 0.35, "charge": -0.69, "hydrogen_bonds_accepted": 0}]}], "barrier": {"at_25_C_kJ_per_mol": {"ωB97M-V": 97.4, "PBE0-D3(BJ)": 88.0, "r²SCAN-D4": 88.1, "LC-ωPBE-D3(BJ)": 77.5, "ωB97M-V in C-PCM": 115.7}, "range_over_the_methods_kJ_per_mol": 38.2, "that_range_as_percent_of_ωB97M-V's_barrier": 39, "by_ωB97M-V_it_runs": "from the reactants' complex to saddle 1", "its_parts_by_ωB97M-V_kJ_per_mol": {"energy_in_a_vacuum": 172.2, "the_continuum": -55.0, "zero_point_energy": -18.7, "thermal_enthalpy": 0.9, "minus_T_times_entropy": -2.1}, "the_same_rise_by_the_structures'_B3LYP-D4_kJ_per_mol": 97.6}, "rates": [{"celsius": 25, "barrier_by_ωB97M-V_kJ_per_mol": 97.4, "log10_of_the_rate_per_second_with_1_mol_per_L_of_etchant": {"ωB97M-V": -4.3, "PBE0-D3(BJ)": -2.6, "r²SCAN-D4": -2.6, "LC-ωPBE-D3(BJ)": -0.8, "ωB97M-V in C-PCM": -7.5}}, {"celsius": 80, "barrier_by_ωB97M-V_kJ_per_mol": 97.0, "log10_of_the_rate_per_second_with_1_mol_per_L_of_etchant": {"ωB97M-V": -1.5, "PBE0-D3(BJ)": -0.1, "r²SCAN-D4": -0.1, "LC-ωPBE-D3(BJ)": 1.1, "ωB97M-V in C-PCM": -4.2}}, {"celsius": 160, "barrier_by_ωB97M-V_kJ_per_mol": 112.0, "log10_of_the_rate_per_second_with_1_mol_per_L_of_etchant": {"ωB97M-V": -0.5, "PBE0-D3(BJ)": 1.3, "r²SCAN-D4": 1.3, "LC-ωPBE-D3(BJ)": 1.3, "ωB97M-V in C-PCM": -1.8}}], "net_reaction": {"about": "That bond's reaction with the neutral reagent, between separate molecules in the continuum with no explicit water, each at 1 mol/L but for water, which is pure. Against eight measured equilibria, ωB97M-V's net reactions are 28 kJ/mol (109%) too favourable for the four in which HF replaces a borate's OH, and 6 (47%) off on average for the rest.", "smiles": "O + [OH][Ga]([OH])(<-[OH2])[SbH2] >> [OH][Ga]([OH])([OH])<-[OH2] + [SbH3]", "free_energy_at_25_C_kJ_per_mol": {"ωB97M-V": -0.1, "PBE0-D3(BJ)": 10.8, "r²SCAN-D4": 0.5, "LC-ωPBE-D3(BJ)": -0.6, "CCSD(T)": 2.2, "ωB97M-V in C-PCM": -0.3}, "energy_without_thermal_terms_by_ωB97M-V_kJ_per_mol": 21.6}, "starts_in_the_search": 9027, "series": ["Ga(OH)₂(H₂O) bound to an element of group V, in which what changes is the group that leaves", "M(OH)₂(H₂O)–SbH₂, in which what changes is the element M", "Ga(OH)₂(H₂O)–SbH₂ with each etchant"], "structures_ang": {"the separate cluster": ["O 2.271 0.459 0.178", "Ga 0.428 0.553 -0.038", "O 0.137 -1.399 -0.771", "O 0.292 1.519 -1.622", "Sb -1.274 0.820 1.944", "H 2.508 0.065 1.030", "H 0.437 -1.525 -1.690", "H -0.796 -1.676 -0.758", "H -0.625 1.777 -1.798", "H -0.851 -0.734 2.546", "H -2.528 0.141 0.980"], "the reactants' complex": ["O 0.133 1.711 -0.852", "Ga -1.402 0.419 -0.948", "O -0.359 -1.248 -0.915", "O -1.957 0.451 0.826", "Sb -2.869 0.743 -3.085", "O -0.420 -2.553 1.365", "O 1.904 0.910 0.892", "O 0.009 -0.106 2.504", "O 2.227 -0.858 -1.204", "H 0.565 1.887 -1.704", "H -0.414 -1.781 -0.058", "H -2.619 1.139 0.993", "H 0.860 1.471 -0.187", "H -1.439 0.932 -4.023", "H -2.937 2.435 -2.785", "H 0.628 -1.130 -1.094", "H 0.314 -3.181 1.442", "H -0.186 -1.795 1.952", "H 1.309 0.563 1.610", "H 2.497 1.556 1.305", "H -0.145 0.164 3.422", "H -0.785 0.202 1.976", "H 2.755 -1.650 -1.017", "H 2.330 -0.279 -0.415"], "saddle 1": ["O 1.400 -0.521 -1.809", "Ga -0.138 -1.254 -1.053", "O 0.595 -1.664 0.726", "O 1.852 1.818 -0.629", "Sb -1.984 0.562 -0.648", "O -0.341 3.319 -0.354", "O 1.800 0.433 1.731", "O -1.437 -2.236 2.320", "O -0.528 -2.884 -1.815", "H 1.335 -0.469 -2.775", "H 1.085 -0.881 1.142", "H 1.711 0.981 -1.166", "H 0.527 2.828 -0.456", "H -2.924 0.073 0.667", "H -3.136 0.468 -1.878", "H -0.368 3.624 0.570", "H -0.140 -1.917 1.363", "H -1.228 2.228 -0.440", "H 1.919 1.015 0.939", "H 2.677 2.214 -0.948", "H -1.714 -3.165 2.273", "H -2.186 -1.735 1.956", "H 2.696 0.246 2.051", "H -1.475 -3.084 -1.765"], "intermediate 1": ["O -1.302 -1.233 -0.896", "Ga -0.109 0.124 -1.226", "O -1.648 1.432 -1.493", "O 0.485 1.075 0.339", "Sb 2.276 -1.943 -0.716", "O 0.690 0.623 -2.785", "O -1.510 1.591 1.894", "O 2.413 0.285 1.941", "O -3.093 -0.385 0.952", "H 1.500 0.126 -2.968", "H -1.398 2.361 -1.636", "H -0.280 1.321 0.972", "H -2.488 -0.755 0.256", "H 3.895 -1.430 -0.560", "H 2.301 -2.914 0.687", "H 2.639 -3.227 -1.780", "H -0.876 -2.074 -0.676", "H -2.303 1.433 -0.772", "H 1.238 0.711 0.899", "H -1.897 2.464 1.723", "H 3.281 0.258 1.506", "H 2.282 -0.618 2.274", "H -3.912 -0.155 0.487", "H -2.184 0.931 1.577"], "saddle 2": ["O -1.170 -1.506 -0.418", "Ga 0.293 -0.545 -1.003", "O 1.715 -1.234 -1.924", "O 0.925 0.696 0.357", "Sb -0.851 1.230 -2.655", "O 1.190 -2.443 0.871", "O -1.070 2.060 1.276", "O 2.398 -0.373 2.313", "O -2.958 0.283 0.519", "H -0.846 -2.144 0.240", "H 2.146 -1.921 -1.392", "H 0.180 1.269 0.753", "H -2.351 -0.423 0.166", "H -1.065 2.780 -2.039", "H -0.072 1.546 -4.112", "H -2.406 0.856 -3.175", "H 1.777 -3.168 0.612", "H 1.725 -1.875 1.465", "H 1.477 0.331 1.106", "H -1.174 2.890 0.786", "H 3.348 -0.177 2.279", "H 2.122 -0.168 3.221", "H -3.501 0.552 -0.237", "H -1.830 1.485 0.988"], "the products' complex": ["O -1.455 0.256 0.969", "Ga -1.258 0.689 -0.819", "O -2.457 1.476 -1.955", "O -1.915 -1.174 -1.534", "Sb 0.629 -2.905 0.524", "O 2.417 0.438 0.067", "O 0.479 0.217 -1.600", "O 0.736 1.395 1.981", "O -0.389 2.486 -0.217", "H -1.625 -0.691 1.088", "H -2.449 2.440 -1.862", "H -2.878 -1.300 -1.492", "H -1.519 -1.932 -1.059", "H 2.246 -2.688 -0.012", "H 1.015 -4.404 1.270", "H 0.930 -2.037 1.972", "H 2.737 -0.452 0.285", "H 1.945 0.750 0.878", "H 1.279 0.288 -0.956", "H 0.523 -0.662 -2.013", "H 0.762 1.676 2.907", "H -0.089 0.853 1.852", "H 0.156 2.361 0.601", "H 0.180 2.919 -0.875"]}, "run_times": ["search by a learned potential (OrbMol-v2) plus a model of solvation (24 atoms): 484 s on 32 vCPUs (AMD EPYC).", "convergence of saddles, with the descents to their ends, by B3LYP-D4 in C-PCM water, in PySCF, 2 runs (24 atoms): 538 to 753 s each on 8 vCPUs (AMD EPYC).", "relaxation of the lowest candidates by B3LYP-D4 in C-PCM water, in PySCF, 6 runs (24 atoms): 83 to 675 s each on 8 vCPUs (AMD EPYC, Intel Xeon).", "search by a learned potential (OrbMol-v2) plus a model of solvation, 5 runs (11 to 24 atoms): 111 to 1,104 s each on 16 vCPUs (AMD EPYC, Intel Xeon).", "vibrations by B3LYP-D4 in C-PCM water, in PySCF, 7 runs (24 atoms): 634 to 888 s each on 16 vCPUs (AMD EPYC, Intel Xeon).", "def2-TZVPD single points in PySCF, in four functionals in SMD water, and in ωB97M-V also in C-PCM and a vacuum, 12 runs (3 to 24 atoms): 18 to 1,050 s each on 4 vCPUs (AMD EPYC, Intel Xeon).", "relaxation of the lowest candidates by B3LYP-D4 in C-PCM water, in PySCF, 5 runs (3 to 13 atoms): 12 to 191 s each on 4 vCPUs (AMD EPYC).", "vibrations by B3LYP-D4 in C-PCM water, in PySCF, 5 runs (3 to 13 atoms): 7 to 297 s each on 4 vCPUs (AMD EPYC, Intel Xeon).", "search by a learned potential (OrbMol-v2) plus a model of solvation, 3 runs (3 to 10 atoms): 10 to 220 s each on 4 vCPUs (AMD EPYC)."]}